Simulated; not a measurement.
{"formula": "TlAlSi3O8", "space_group": "P-1", "property": "relaxed structure and formation energy", "method": {"name": "r²SCAN", "program": "our DFT code", "known_error": "On oxides and halides in our tests, it missed measured formation enthalpies by 0.07 eV per atom and volumes by 1% on average. Its competing phases and elements may have used any of our builds. Put on one zero, their energies agreed within 0.13 meV per atom in nine of ten, but about one magnetic run in fifty ended in another state."}, "notes": ["A learned potential took the relaxation's first steps, and DFT finished it. No distortion of lower symmetry was looked for, except any that an order of spins or orbitals brings, so the crystal may be unstable against one.", "The values with spin–orbit coupling rest on a further run, with no atom moved. All the others leave it out. In our tests on six compounds, our DFT code and VASP differed by 0.01 eV per atom on average in the coupling's effect on the formation energy.", "The hull is built from a list of measured and predicted phases of these elements, in the same method. Most of those were relaxed by a learned potential and then loosely by DFT, which in a few left the potential's cell as it was.", "Without spin–orbit coupling, which lowers free atoms of Tl, Pb, Bi and Po, the cohesive energy is too high.", "A label such as Si1 counts that element's sites, in the structure's order.", "The formation energy is relative to hcp Tl, fcc Al, diamond Si and O₂ molecules.", "Our list of phases has no other structure of this formula, so none was compared.", "The relaxed crystal is itself among the listed phases, one from the Materials Project.", "The gap in r²SCAN is typically 20 to 30% too narrow, by our tests.", "With spin–orbit coupling a gap in r²SCAN is usually too narrow, so it needn't be nearer the real one than the gap without."], "structure": {"cell": {"a": 7.272, "b": 7.721, "c": 8.013, "alpha": 111.27, "beta": 105.28, "gamma": 104.3}, "sites": [["Tl", "2i", 0.1517, 0.2991, 0.2782], ["Al", "2i", 0.2147, 0.8177, 0.2005], ["Si", "2i", 0.2326, 0.1952, 0.8231], ["Si", "2i", 0.3337, 0.6009, 0.8433], ["Si", "2i", 0.3463, 0.8337, 0.6007], ["O", "2i", 0.0199, 0.1495, 0.8526], ["O", "2i", 0.2104, 0.6614, 0.9779], ["O", "2i", 0.2341, 0.9888, 0.6737], ["O", "2i", 0.2543, 0.7216, 0.3671], ["O", "2i", 0.2717, 0.3582, 0.7393], ["O", "2i", 0.2756, 0.6569, 0.6648], ["O", "2i", 0.4081, 0.0549, 0.2996], ["O", "2i", 0.4174, 0.2883, 0.0364]], "relaxed_in": "r²SCAN", "before_relaxation": {"source": "a calculated one from the Materials Project", "space_group": "P-1", "cell": {"a": 7.364, "b": 7.782, "c": 8.116, "alpha": 111.1, "beta": 105.81, "gamma": 103.46}, "sites": [["Tl", "2i", 0.155, 0.2959, 0.2916], ["Al", "2i", 0.2182, 0.8151, 0.2024], ["Si", "2i", 0.2281, 0.201, 0.8224], ["Si", "2i", 0.3393, 0.6038, 0.8471], ["Si", "2i", 0.3467, 0.8403, 0.6048], ["O", "2i", 0.0171, 0.1528, 0.8509], ["O", "2i", 0.2202, 0.663, 0.9842], ["O", "2i", 0.2327, 0.995, 0.6746], ["O", "2i", 0.2538, 0.7225, 0.3719], ["O", "2i", 0.2669, 0.3604, 0.7341], ["O", "2i", 0.282, 0.6679, 0.6738], ["O", "2i", 0.4092, 0.0492, 0.298], ["O", "2i", 0.412, 0.2984, 0.0368]]}}, "values": {"formation_energy_eV_per_atom": -2.869, "energy_above_hull_meV_per_atom": 0, "cohesive_energy_eV_per_atom": 6.13, "band_gap_eV": 5.12, "gap_is_direct": false, "least_direct_gap_eV": 5.24, "density_g_per_cm3": 3.94, "volume_Å3_per_atom": 14.38, "magnetic_order": "none", "formation_energy_with_spin_orbit_eV_per_atom": -2.853, "band_gap_with_spin_orbit_eV": 4.87, "least_direct_gap_with_spin_orbit_eV": 4.98, "dimensions_of_bonding": 3, "is_polar": false, "nearest_neighbours_Å": {"Si–O": 1.59, "Al–O": 1.74, "Tl–O": 2.92}, "neighbours": {"Tl": "10 O at 2.92 to 3.39 Å [1 more O at 3.98 Å]", "Al": "4 O (2 at 1.74 and 2 at 1.75 Å) [AlO₄ tetrahedron, angles 106 to 113°]", "Si1, Si2 and Si3": "4 O at 1.59 to 1.64 Å [SiO₄ tetrahedron, angles 105 to 114°]", "O1": "1 Si at 1.60 Å, 1 Al at 1.75 Å (Si–O–Al 144°) and 2 Tl at 2.96 and 3.03 Å", "O2, O4 and O7": "1 Si at 1.59 to 1.61 Å, 1 Al at 1.74 to 1.75 Å (Si–O–Al 130 to 148°) and 1 Tl at 2.92 to 3.04 Å", "O3, O5 and O8": "2 Si at 1.61 to 1.63 Å (131 to 153° apart) and 1 Tl at 3.07 to 3.39 Å", "O6": "2 Si at 1.62 and 1.64 Å (143° apart) and 2 Tl at 3.02 and 3.34 Å"}, "shortest_distances_of_other_pairs_Å": {"Si–Si": 2.97, "Al–Si": 3.04, "Tl–Si": 3.63, "Tl–Al": 3.68}, "lowest_mixture_of_other_formulas": [{"formula": "TlAlSiO4", "space_group": "Pnma", "share_of_atoms": 0.538, "formation_energy_eV_per_atom": -2.713, "structure_is_from": "the Materials Project"}, {"formula": "SiO2", "space_group": "P3_221", "share_of_atoms": 0.462, "formation_energy_eV_per_atom": -3.021, "structure_is_from": "the Materials Project"}], "energy_above_that_mixture_meV_per_atom": -14}, "notes_on_the_results": {"notes": ["Through its 10 O, Tl shares edges with 2 Tl, 2 Al and 6 Si, and corners with 1 Al and 3 Si. Through its 4 O, Al shares edges with 2 Tl, and corners with 1 Tl and 4 Si. Through their 4 O, Si1 and Si2 each share edges with 2 Tl, and corners with 1 Tl, 1 Al and 3 Si (Si–O–Si 131 to 153°). Through its 4 O, Si3 shares edges with 2 Tl, and corners with 1 Tl, 2 Al and 2 Si (Si–O–Si 143 to 153°).", "No moments survive from a start with parallel spins.", "The band gap is indirect, from the zone-boundary point k = (0, 0.5, −0.5) to the zone-boundary point k = (0.5, 0, 0). The least direct gap lies at a point near k = (−0.51, 0.1, 0.09). Here k is in the reciprocal axes of the conventional cell."]}, "run_times": {"relaxation_and_ground_state": ["The learned potential PET-MAD, first guess at the structure, which DFT may not use (26 atoms): 23 s on 4 vCPUs (AMD EPYC).", "Our DFT code, r²SCAN single point (26 atoms, 36 k-points, spin-polarised): 8 s on 16 vCPUs (AMD EPYC).", "Our DFT code, r²SCAN single point (26 atoms, 3×3×3 k-mesh): 22 s on 4 vCPUs (Intel Xeon).", "Our DFT code, r²SCAN relaxation, 2 runs (26 atoms): 8 s (36 k-points, 6 steps) and 12 s (120 k-points, 2 steps) on 16 vCPUs (AMD EPYC).", "Our DFT code, r²SCAN single point with band energies, 3 runs (26 atoms, 36 k-points): from 5 s (bands at 15 k-points) to 29 s (bands at 125 k-points) on 16 vCPUs, summing to 43 s.", "Our DFT code, r²SCAN+SOC single point with band energies, 2 runs (26 atoms, 3×3×3 k-mesh): 15 s (bands at 14 k-points) and 23 s (with a search for the band edges over many further k-points) on 16 vCPUs (AMD EPYC).", "Together these used 32 vCPU-minutes."]}}